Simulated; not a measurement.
{"formula": "P2TeO6F2", "space_group": "P-3", "property": "quasiparticle band gap", "method": {"name": "G₀W₀ from r²SCAN, without phonons or spin–orbit coupling, but for the values that name the coupling", "program": "dft", "known_error": "In our tests on 25 oxides such as SnO₂, CaO and LaAlO₃, G₀W₀ from r²SCAN missed 12 measured band gaps by 0.4 eV on average, either way, and lay 0.3 above 13 edges of absorption."}, "notes": ["For the gap with spin–orbit coupling, each band edge is moved as the coupling moves it in r²SCAN.", "Excitons absorb light below this gap: by some tens of meV in a covalent semiconductor, by up to several tenths of an eV in an oxide, and by 1 to 4 eV where molecular ions or separate groups, such as NO₂⁻ or VO₄³⁻, hold them.", "The DFT code gives the quasiparticle levels, and our own scripts extrapolate them in plane waves and k-points and interpolate them onto a denser mesh of k-points."], "structure": {"cell": {"a": 5.115, "c": 6.821}, "sites": [["P", "2d", "1/3", "2/3", 0.2451], ["Te", "1a", 0, 0, 0], ["O", "6g", 0.0611, 0.3679, 0.1848], ["F", "2d", "1/3", "2/3", 0.4712]], "relaxed_in": "r²SCAN+rVV10", "starting_structure": "a calculated one from the Alexandria database"}, "values": {"band_gap_eV": 6.25, "gap_type": "direct", "valence_top_at": "A", "conduction_bottom_at": "A", "least_direct_gap_eV": 6.25, "numerical_error_eV": 0.09, "quasiparticle_weight_at_valence_top": 0.8, "quasiparticle_weight_at_conduction_bottom": 0.83, "gap_between_the_same_states_in_r²SCAN_eV": 4.26, "gap_between_the_same_states_with_bare_exchange_eV": 11.9, "band_gap_with_spin_orbit_eV": 5.88, "least_direct_gap_with_spin_orbit_eV": 5.88}, "ground_state": {"method": "r²SCAN+rVV10", "program": "dft", "energy_above_hull_meV_per_atom": 24, "band_gap_eV": 4.24, "band_gap_with_spin_orbit_eV": 3.88, "magnetic_order": "none"}, "notes_on_the_results": {"notes": ["G₀W₀ starts from r²SCAN without rVV10, whose gap on this structure is 4.26 eV.", "On 64 k-points, with the screening and the empty bands cut off at 100 eV, G₀W₀'s gap is an unconverged 5.98 eV. Extrapolating the mesh, from 32 and 64 points, changes that by 0.00 eV. Extrapolating the basis, by runs with harder PAW files and cutoffs of up to 260 eV on a coarser mesh, and by a remainder that is fitted to higher cutoffs in small cells, changes it by +0.27 eV. The numerical error is about ±0.09 eV, mostly from the basis."]}, "run_times": {"this_property": ["G₀W₀@r²SCAN quasiparticle energies with their ground state, 5 runs (11 atoms): from 8 s (3 k-points, 389 bands, 100 eV screening cutoff) to 45 s (3 k-points, 1,509 bands, 260 eV screening cutoff) on 4 vCPUs, summing to 95 s.", "G₀W₀@r²SCAN quasiparticle energies with their ground state (11 atoms, 4×4×4 k-mesh, 389 bands, 100 eV screening cutoff): 18 s on 16 vCPUs (AMD EPYC).", "r²SCAN+rVV10 single point with band energies (11 atoms, 72 k-points, bands at 7 k-points): 4 s on 4 vCPUs (AMD EPYC).", "r²SCAN single point, 2 runs (11 atoms): 6 s (72 k-points) and 10 s (288 k-points) on 4 vCPUs (AMD EPYC).", "r²SCAN single point with band energies, 2 runs (11 atoms, 72 k-points): 6 s (bands at 4 k-points) and 8 s (bands at 68 k-points) on 4 vCPUs.", "r²SCAN+SOC single point with band energies (11 atoms, 72 k-points, with a search for the band edges over many further k-points): 10 s on 16 vCPUs (AMD EPYC).", "Together these used 16 vCPU-minutes."]}}